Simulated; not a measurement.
{"reaction": "[Zn(H₂O)₆]²⁺ + C₂H₃N₃ ⇌ [Zn(C₂H₃N₃)(H₂O)₅]²⁺ + H₂O", "what": "Binding of C₂H₃N₃, to give Zn(II) with 1 × 1,2,3-triazole, at a net charge of +2", "ligand": {"name": "1,2,3-triazole", "as_a_neutral_molecule": "C₂H₃N₃", "SMILES_without_its_movable_protons,_and_with_its_donors_numbered": "c1c[n-:1][n:2][n:3]1"}, "about": "An equilibrium in water at 25 °C and infinite dilution, of the sort that decides what wet etches, cleans and polishes dissolve and keep in solution. A complex here has one central atom, and is given in its lowest form found, with whatever number of bound waters that has. Ions and ligands are crossed to fill series, so many of these species would really precipitate, polymerise or react further, or form too slowly to be seen, and none of that is considered.", "series": ["Binding of C₂H₃N₃, to give M(II) with 1 × 1,2,3-triazole, at a net charge of +2", "Binding of L, with a charge of 0, to give Zn(II) with 1 × L, at a net charge of +2", "Binding of C₂H₃N₃, to give Zn(II) with n × 1,2,3-triazole, at a net charge of +2"], "method": {"solvent": "There are two models of the water, both inside a continuum. The fuller one gives each solute 12 explicit outer waters, beyond any that are bound to its centre. The other has no outer waters. The continuum has no hydrogen bonds, and hydrates small or highly charged ions too weakly, so without outer waters a reaction that neutralises charge is often too favourable by many powers of ten.", "structures": "The learned potential OrbMol-v2, with a cheap continuum and corrections from DFT, searched the number of bound waters, the donors, the protons' places, the shape and the conformation. The lowest forms were then relaxed in B3LYP-D4 by PySCF, in C-PCM water with SMD's radii, with def2-SVP on H to F, def2-TZVP on heavier atoms (less the main groups' f functions), and diffuse functions on N, chalcogens and halogens. They were ranked by their free energy in ωB97M-V, the main method, less 8 kJ/mol for each bound water, which is our estimate of its gain from outer waters. The lowest was given outer waters, as were any close second and any likely form with one or two more bound waters, which may last only among outer ones. The lowest of those was then taken, by that method and the potential's vibrations, or by DFT's own where those were in doubt. It's used in every method. The model with no outer waters uses the form from which that cluster was begun, which needn't be its own lowest. Except under its clusters, a species is described below as it is with no outer waters.", "outer_waters": "The learned potential searched about 250 arrangements of the outer waters on that form, and B3LYP-D4 relaxed the whole of the likeliest cluster in which the solute keeps its protons and ligands. Its vibrations are from one-sided differences of DFT's forces, less the potential's estimate of their anharmonic error. A solute X has the chemical potential of X(H₂O)₁₂, less that of (H₂O)₁₂ at a twelfth of the liquid's concentration. One minimum so stands for the liquid's many arrangements. Bound waters may come off as it relaxes, which leaves more than 12 outer ones, and those further ones are subtracted at water's own chemical potential. The solute's conformation isn't searched again among the waters, so it may keep an inner hydrogen bond that they would really open. A free ligand, or an ion with only water's ligands, usually has the mean of two or three independent searches. Any CCSD(T) value with outer waters is ωB97M-V's, plus what CCSD(T) changes in the reaction without them, in which each proton is for this counted as H₃O⁺ less H₂O. There is none if a species has another form among the waters.", "free_energies": "All methods share the terms for nuclear motion: a rigid rotor with B3LYP-D4's unscaled harmonic vibrations, from differences of its forces, with Grimme's free-rotor entropy for modes under about 100 cm⁻¹. Small imaginary wavenumbers, which waters' nearly free turns often give, count as real. The terms include the spin's multiplicity and the symmetry number, which for a complex and its clusters is that of its donors on the nearest ideal polyhedron, halved if it's chiral and its ligand isn't. A linear complex has the whole molecule's, if that is larger. Other forms, conformers and orbital degeneracy aren't counted. Solutes are at 1 mol/L, and water is the pure liquid.", "energies": "Final energies are single points by PySCF, in the def2-TZVPD basis with density fitting, in SMD's continuum of water at 25 °C, with SMD18's radii for Br and I and at least 2 Å for each metal. Elements past Kr have def2's scalar-relativistic core potentials, and there is no other relativity, no spin–orbit coupling and no counterpoise correction. The second continuum is C-PCM, with 1.2 times the van der Waals radii (1.32 Å for H, and at least 2.4 Å for metals) and no surface tensions. The values in a vacuum are on the same structures. There most ions with two or more negative charges don't bind their last electrons, which only the basis holds in. CCSD(T) is a composite estimate of its basis limit in a vacuum, with ωB97M-V's solvation energy added: Hartree–Fock in quadruple zeta, MP2's correlation extrapolated from triple and quadruple zeta (both by PySCF), and Psi4's DLPNO-CCSD(T) less its local MP2 in triple zeta, with its normal cut-offs, but for a tight one on pairs and looser ones on triples. The bases are jun-cc-pV(n+d)Z for H, B to F and Al to Cl, cc-pwCVnZ for the d block, and aug-cc-pwCVnZ less its highest diffuse shell for the heavier p block, with core potentials from Cu on. The d block's outer cores and the heavier p block's d shells are correlated, and other cores are frozen. On 14 small reactions of ours, the local approximation was 0.014 eV (0.6% of their mean size) from canonical CCSD(T) on average, and at most 0.04 eV (3%), and bound every complex a little too weakly.", "water": "With outer waters, a water molecule's chemical potential is the step from (H₂O)₁₂ to (H₂O)₁₃, by the means of about 16 searches of each. Without them, it's that of one molecule in the continuum, at 55.34 mol/L.", "properties": "Charges, spins and Wiberg's bond orders are of ωB97M-V's orbitals in SMD, in intrinsic atomic orbitals that are built on the free atoms' Hartree–Fock orbitals. The frontier levels are that calculation's too, where the lowest empty one is often a diffuse state, and the dipole is about the centre of mass.", "tests": "Of 464 species that were searched again with twice the starts, 13 came out over 14 kJ/mol lower with outer waters, which is 2.5 powers of ten in a constant, and 13 as much higher. The largest fall was 25 kJ/mol. Of 925 searches of outer waters on ions that had several, 1 ended over 25 kJ/mol above their middle one, or the lower of two. Such a stray is left out, but wouldn't be noticed in a complex with a ligand, which nearly always has only one. In 189 reactions with no outer waters, ωB97M-V/def2-QZVPPD was 2.9 kJ/mol from the main method on average (4.2% of their free energies' mean size). In 189 reactions with no outer waters, ωB97M-V by Psi4 was 0.9 kJ/mol from the main method on average (1.3% of their free energies' mean size).", "runs": "The runs below include those on rival forms, whose warnings needn't apply to the forms that are used."}, "results": [{"model": "with 12 outer waters", "equation": "[Zn(H₂O)₆]²⁺ + C₂H₃N₃ ⇌ [Zn(C₂H₃N₃)(H₂O)₅]²⁺ + H₂O", "known_error": "Against 553 binding constants that were measured, or follow from measured constants, ωB97M-V's values with 12 outer waters were 2.5 powers of ten off on average (50% of their mean size), with a mean error of +1.8. The other methods' average misses were: PBE0-D3(BJ) 3.3, r²SCAN-D4 2.9, CCSD(T) 2.5 (on 131). Between like-charged cases that differ only in the ion or the ligand, the 2741 changes were off by 67% of their measured mean size, and 92% of the 1754 of a power of ten or more had the right sign. Within one oxidation state, the 2708 changes were off by 67% of their measured mean size, and 92% of the 1736 of a power of ten or more had the right sign. The check of ωB97M-V, whose marks were 2 powers of ten, 50% and 85%, was missed. For the 270 with a ligand that we class, like this one, as binding by one donor, the mean error was +0.3, with a standard deviation of 1.9. For the 78 with this case's charges, the mean error was +2.4, with a standard deviation of 1.8. For the 45 with this ion, the mean error was +2.7, with a standard deviation of 2.1. Too few have this ligand to give an error for those.", "scatter": "Independent searches of one solute's outer waters scatter by about 6 kJ/mol, which here is a standard deviation of about 1.3 in the value.", "log₁₀ K of binding": {"ωB97M-V": 2.3, "PBE0-D3(BJ)": 2.1, "r²SCAN-D4": 1.7, "CCSD(T)": 2.3}, "agreement": "The 4 methods agree in sign, and span 0.6, or 26% of ωB97M-V's value. They share the structures and the model of the water, whose errors aren't in that spread."}, {"model": "with no outer waters", "equation": "[Zn(H₂O)₆]²⁺ + C₂H₃N₃ ⇌ [Zn(C₂H₃N₃)(H₂O)₅]²⁺ + H₂O", "known_error": "Against 553 binding constants that were measured, or follow from measured constants, ωB97M-V's values with no outer waters were 9.3 powers of ten off on average (185% of their mean size), with a mean error of +9.3. The other methods' average misses were: PBE0-D3(BJ) 10.0, r²SCAN-D4 10.1, LC-ωPBE-D3(BJ) 10.4, CCSD(T) 9.1 (on 188). Between like-charged cases that differ only in the ion or the ligand, the 2741 changes were off by 121% of their measured mean size, and 93% of the 1754 of a power of ten or more had the right sign. Within one oxidation state, the 2708 changes were off by 120% of their measured mean size, and 93% of the 1736 of a power of ten or more had the right sign. The check of ωB97M-V, whose marks were 2 powers of ten, 50% and 85%, was missed. For the 270 with a ligand that we class, like this one, as binding by one donor, the mean error was +6.9, with a standard deviation of 5.1. For the 78 with this case's charges, the mean error was +4.3, with a standard deviation of 3.5. For the 45 with this ion, the mean error was +8.0, with a standard deviation of 5.3. Too few have this ligand to give an error for those.", "log₁₀ K of binding": {"ωB97M-V": 0.1, "PBE0-D3(BJ)": 0.7, "r²SCAN-D4": 0.1, "LC-ωPBE-D3(BJ)": 1.1, "CCSD(T)": 0.1}, "agreement": "The 5 methods agree in sign, and span 1.0. They share the structures and the model of the water, whose errors aren't in that spread.", "in_another_continuum": {"ωB97M-V in C-PCM": 0.6}}], "free_energy's_parts_kJ_per_mol": {"ωB97M-V energy in a vacuum": -131.4, "ωB97M-V SMD solvation": 106.3, "B3LYP-D4 nuclear motion, with spin and symmetry": 24.5, "total with no outer waters": -0.6, "ωB97M-V change to the model with outer waters": -12.5, "total with 12 outer waters": -13.1}, "species": [{"species": "[Zn(H₂O)₆]²⁺", "spin": "singlet", "coordination_number": 6, "shape": "octahedral", "bonds_to_the_centre": [{"donor": "H₂O", "B3LYP-D4_lengths_Å": [2.12, 2.12, 2.121, 2.125, 2.128, 2.128], "ωB97M-V_bond_orders": [0.11, 0.11, 0.11, 0.11, 0.11, 0.11]}], "ωB97M-V_charges_e": {"Zn": 1.58, "H₂O, on average": 0.07}, "most_positive_proton": {"on": "O", "ωB97M-V_charge_e": 0.436, "B3LYP-D4_bond_length_Å": 0.971}, "ωB97M-V_levels_eV": {"highest filled": -12.048, "lowest empty": 0.319}, "ωB97M-V_dipole_D": 6.14, "ωB97M-V_SMD_solvation_energy_kJ_per_mol": -912.2, "CCSD_T1_diagnostic": 0.0096, "B3LYP-D4_zero_point_energy_kJ_per_mol": 382.4, "B3LYP-D4_symmetric_stretch_of_the_bonds_to_the_centre_cm⁻¹": 347, "symmetry_number": 24, "searched": {"relaxations by the learned potential": 264, "constitutions ranked by DFT": 9, "forms that DFT began to relax": 6}, "other_forms": [{"form": "[Zn(H₂O)₅]²⁺", "spin": "singlet", "shape": "trigonal bipyramidal", "donors": {"H₂O": 5}, "free_energy_above_it_with_no_outer_waters_kJ_per_mol": {"ωB97M-V": 15.4, "PBE0-D3(BJ)": 12.4, "r²SCAN-D4": 18.5, "LC-ωPBE-D3(BJ)": 10.0}}], "its_clusters_with_outer_waters": [{"hydrogen_bonds_given_to_the_outer_waters": 12, "hydrogen_bonds_taken_from_them": 5, "ωB97M-V_charge_on_them_e": 0.56, "B3LYP-D4_bonds_to_the_centre_Å": {"H₂O": [2.102, 2.126, 2.15, 2.161, 2.169, 2.171]}, "ωB97M-V_chemical_potential_less_that_with_no_outer_waters_kJ_per_mol": -14.2}, {"hydrogen_bonds_given_to_the_outer_waters": 12, "hydrogen_bonds_taken_from_them": 5, "ωB97M-V_charge_on_them_e": 0.54, "B3LYP-D4_bonds_to_the_centre_Å": {"H₂O": [2.125, 2.137, 2.139, 2.141, 2.162, 2.184]}, "ωB97M-V_chemical_potential_less_that_with_no_outer_waters_kJ_per_mol": -15.3}, {"hydrogen_bonds_given_to_the_outer_waters": 11, "hydrogen_bonds_taken_from_them": 4, "ωB97M-V_charge_on_them_e": 0.56, "B3LYP-D4_bonds_to_the_centre_Å": {"H₂O": [2.119, 2.123, 2.126, 2.138, 2.162, 2.198]}, "ωB97M-V_chemical_potential_less_that_with_no_outer_waters_kJ_per_mol": -17.9}]}, {"species": "C₂H₃N₃", "spin": "singlet", "the_ligands'_movable_protons_are_on": {"ring N (like atom 1)": 1}, "most_positive_proton": {"on": "N", "ωB97M-V_charge_e": 0.379, "B3LYP-D4_bond_length_Å": 1.021}, "ωB97M-V_most_negative_donor's_charge_e": -0.29, "ωB97M-V_levels_eV": {"highest filled": -9.807, "lowest empty": 1.393}, "ωB97M-V_dipole_D": 6.31, "ωB97M-V_SMD_solvation_energy_kJ_per_mol": -44.7, "CCSD_T1_diagnostic": 0.0121, "B3LYP-D4_zero_point_energy_kJ_per_mol": 155.2, "symmetry_number": 1, "searched": {"relaxations by the learned potential": 132, "constitutions ranked by DFT": 2, "forms that DFT began to relax": 2}, "other_forms": [{"form": "C₂H₃N₃", "spin": "singlet", "the_ligands'_movable_protons_are_on": {"ring N (like atom 2)": 1}, "free_energy_above_it_with_no_outer_waters_kJ_per_mol": {"ωB97M-V": -2.3, "PBE0-D3(BJ)": -2.4, "r²SCAN-D4": -1.6, "LC-ωPBE-D3(BJ)": -3.5}}], "forms_compared_with_outer_waters": {"about": "Each is from its own search, and as DFT left it. Their free energies are by ωB97M-V and the learned potential's vibrations, and are unsure by about 10 kJ/mol. ", "forms": [{"form": "C₂H₃N₃", "spin": "singlet", "the_ligands'_movable_protons_are_on": {"ring N (like atom 1)": 1}, "free_energy_kJ_per_mol": 0}, {"form": "C₂H₃N₃", "spin": "singlet", "the_ligands'_movable_protons_are_on": {"ring N (like atom 2)": 1}, "free_energy_kJ_per_mol": 6}]}, "its_clusters_with_outer_waters": [{"hydrogen_bonds_given_to_the_outer_waters": 1, "hydrogen_bonds_taken_from_them": 2, "ωB97M-V_charge_on_them_e": -0.08, "ωB97M-V_chemical_potential_less_that_with_no_outer_waters_kJ_per_mol": 9.2}, {"hydrogen_bonds_given_to_the_outer_waters": 1, "hydrogen_bonds_taken_from_them": 2, "ωB97M-V_charge_on_them_e": -0.08, "ωB97M-V_chemical_potential_less_that_with_no_outer_waters_kJ_per_mol": 14.7}, {"hydrogen_bonds_given_to_the_outer_waters": 1, "hydrogen_bonds_taken_from_them": 3, "ωB97M-V_charge_on_them_e": -0.08, "ωB97M-V_chemical_potential_less_that_with_no_outer_waters_kJ_per_mol": 14.5}]}, {"species": "[Zn(C₂H₃N₃)(H₂O)₅]²⁺", "spin": "singlet", "coordination_number": 6, "shape": "octahedral", "opposite_each_other": ["H₂O and H₂O", "H₂O and H₂O", "H₂O and ring N (like atom 1) of C₂H₃N₃"], "bonds_to_the_centre": [{"donor": "ring N (like atom 1) of C₂H₃N₃", "B3LYP-D4_lengths_Å": [2.101], "ωB97M-V_bond_orders": [0.16]}, {"donor": "H₂O", "B3LYP-D4_lengths_Å": [2.136, 2.138, 2.148, 2.153, 2.157], "ωB97M-V_bond_orders": [0.1, 0.11, 0.1, 0.1, 0.1]}], "ωB97M-V_charges_e": {"Zn": 1.56, "C₂H₃N₃": 0.12, "H₂O, on average": 0.06}, "the_ligands'_movable_protons_are_on": {"ring N (like atom 1)": 1}, "most_positive_proton": {"on": "O", "ωB97M-V_charge_e": 0.435, "B3LYP-D4_bond_length_Å": 0.971}, "ωB97M-V_levels_eV": {"highest filled": -10.393, "lowest empty": 0.388}, "ωB97M-V_dipole_D": 4.11, "ωB97M-V_SMD_solvation_energy_kJ_per_mol": -819.8, "CCSD_T1_diagnostic": 0.0102, "B3LYP-D4_zero_point_energy_kJ_per_mol": 483.1, "symmetry_number": 4, "searched": {"relaxations by the learned potential": 176, "constitutions ranked by DFT": 14, "forms that DFT began to relax": 9}, "other_forms": [{"form": "[Zn(C₂H₃N₃)(H₂O)₅]²⁺", "spin": "singlet", "shape": "octahedral", "donors": {"ring N (like atom 1) of C₂H₃N₃": 1, "H₂O": 5}, "the_ligands'_movable_protons_are_on": {"ring N (like atom 2)": 1}, "free_energy_above_it_with_no_outer_waters_kJ_per_mol": {"ωB97M-V": 3.7, "PBE0-D3(BJ)": 3.7, "r²SCAN-D4": 4.9, "LC-ωPBE-D3(BJ)": 2.9}}, {"form": "[Zn(C₂H₃N₃)(H₂O)₄]²⁺", "spin": "singlet", "shape": "trigonal bipyramidal", "donors": {"ring N (like atom 1) of C₂H₃N₃": 1, "H₂O": 4}, "the_ligands'_movable_protons_are_on": {"ring N (like atom 1)": 1}, "free_energy_above_it_with_no_outer_waters_kJ_per_mol": {"ωB97M-V": 9.4, "PBE0-D3(BJ)": 6.3, "r²SCAN-D4": 11.9, "LC-ωPBE-D3(BJ)": 3.4}}], "B3LYP-D4_harmonic_wavenumbers_cm⁻¹": "31 35 50 76 88 99 103 104 121 126 130 134 140 173 184 188 214 231 250 275 295 303 331 405 408 415 423 475 550 559 573 587 626 648 711 742 817 913 974 1002 1101 1114 1190 1238 1332 1410 1477 1561 1575 1577 1578 1585 1597 3287 3302 3564 3671 3747 3749 3750 3751 3801 3822 3824 3825 3826", "B3LYP-D4_atoms_Å": "Zn 0.000 0.000 0.000; C 2.720 0.182 3.300; C 1.426 0.100 2.824; N 1.501 0.090 1.467; N 2.750 0.161 1.081; N 3.479 0.217 2.182; H 3.142 0.218 4.301; H 0.479 0.049 3.355; O -1.492 -0.105 -1.528; O -0.281 2.130 0.008; O 1.533 0.254 -1.491; O 0.114 -2.142 -0.225; O -1.583 -0.154 1.426; H 0.975 -2.521 0.016; H 1.556 -0.443 -2.167; H -1.575 0.701 -2.064; H -1.185 2.419 0.212; H -1.442 -0.773 2.161; H 4.497 0.278 2.114; H -0.536 -2.627 0.308; H -0.057 2.561 -0.833; H -1.375 -0.829 -2.164; H 2.396 0.209 -1.038; H -2.432 -0.413 1.031", "forms_compared_with_outer_waters": {"about": "Each is from its own search, and as DFT left it. Their free energies are by ωB97M-V and the learned potential's vibrations, and are unsure by about 10 kJ/mol. ", "forms": [{"form": "[Zn(C₂H₃N₃)(H₂O)₅]²⁺", "spin": "singlet", "shape": "octahedral", "donors": {"ring N (like atom 1) of C₂H₃N₃": 1, "H₂O": 5}, "the_ligands'_movable_protons_are_on": {"ring N (like atom 1)": 1}, "free_energy_kJ_per_mol": 0}, {"form": "[Zn(C₂H₃N₃)(H₂O)₅]²⁺", "spin": "singlet", "shape": "octahedral", "donors": {"ring N (like atom 1) of C₂H₃N₃": 1, "H₂O": 5}, "the_ligands'_movable_protons_are_on": {"ring N (like atom 2)": 1}, "free_energy_kJ_per_mol": 3}]}, "its_clusters_with_outer_waters": [{"hydrogen_bonds_given_to_the_outer_waters": 11, "hydrogen_bonds_taken_from_them": 4, "ωB97M-V_charge_on_them_e": 0.51, "B3LYP-D4_bonds_to_the_centre_Å": {"ring N (like atom 1) of C₂H₃N₃": [2.145], "H₂O": [2.115, 2.151, 2.157, 2.167, 2.207]}, "ωB97M-V_chemical_potential_less_that_with_no_outer_waters_kJ_per_mol": -24.5}], "the_first_cluster's_B3LYP-D4_atoms_Å": "Zn 0.000 0.000 0.000; C 1.834 1.024 3.746; C 0.774 0.999 2.858; N 1.190 0.326 1.755; N 2.431 -0.060 1.918; N 2.821 0.358 3.109; H 1.957 1.448 4.739; H -0.226 1.412 2.943; O -1.273 -0.253 -1.723; O -0.758 1.970 0.134; O 1.685 0.468 -1.279; O 0.632 -2.100 -0.249; O -1.576 -0.687 1.292; H 1.613 -2.148 -0.220; H 1.480 0.376 -2.249; H -1.208 0.550 -2.312; H -1.734 2.043 0.002; H -1.349 -1.583 1.632; H 3.793 0.148 3.444; H 0.296 -2.627 0.516; H -0.366 2.617 -0.501; H -0.958 -1.009 -2.270; H 2.395 -0.191 -1.104; H -2.426 -0.779 0.809; O -3.549 2.921 -3.004; H -4.283 2.460 -3.438; H -3.621 2.681 -2.049; O 1.106 0.106 -3.904; H 0.745 -0.794 -3.773; H 0.319 0.685 -3.952; O -3.470 2.166 -0.344; H -3.738 1.215 -0.336; H -4.022 2.609 0.318; O 0.349 3.681 -1.696; H 1.307 3.578 -1.464; H 0.149 4.627 -1.642; O -3.662 -0.531 -0.505; H -2.900 -0.539 -1.136; H -4.338 -1.122 -0.867; O -1.024 1.897 -3.330; H -1.945 2.254 -3.345; H -0.508 2.562 -2.821; O 5.363 -0.185 4.030; H 5.580 -1.131 4.051; H 6.071 0.217 3.501; O 3.312 -1.505 -0.269; H 4.207 -1.857 -0.377; H 3.274 -1.054 0.609; O 0.024 -2.340 -2.928; H -0.398 -3.149 -3.253; H 0.286 -2.514 -1.995; O 1.178 -2.567 4.093; H 0.968 -1.689 4.450; H 2.089 -2.485 3.769; O -0.489 -3.097 2.009; H -0.934 -3.946 2.147; H 0.105 -2.958 2.791; O 2.816 2.939 -0.883; H 3.559 3.050 -1.495; H 2.505 2.011 -1.017"}], "run_times": ["a search by a learned potential (OrbMol-v2, with a cheap continuum), with single points by B3LYP-D4 in C-PCM water in PySCF, 3 runs (3 to 22 atoms): 18 to 226 s each on 8 vCPUs (AMD EPYC).", "relaxation of the likeliest forms by B3LYP-D4 in C-PCM water, in PySCF, 2 runs (19 to 24 atoms): 412 to 871 s each on 8 vCPUs (AMD EPYC, Intel Xeon).", "a search by a learned potential (OrbMol-v2, with a cheap continuum), with single points and forces by B3LYP-D4 in C-PCM water in PySCF, 2 runs (19 to 24 atoms): 164 to 583 s each on 8 vCPUs (AMD EPYC).", "relaxation of the likeliest forms by B3LYP-D4 in C-PCM water, in PySCF, 2 runs (3 to 8 atoms): 17 to 45 s each on 4 vCPUs (AMD EPYC).", "vibrations by B3LYP-D4 in C-PCM water, in PySCF, 3 runs (3 to 8 atoms): 5 to 70 s each on 4 vCPUs (AMD EPYC).", "def2-TZVPD single points in PySCF, in four functionals in SMD water, and in ωB97M-V also in C-PCM and a vacuum, 10 runs (3 to 24 atoms): 11 to 827 s each on 4 vCPUs (AMD EPYC).", "vibrations by B3LYP-D4 in C-PCM water, in PySCF, 5 runs (16 to 24 atoms): 155 to 590 s each on 16 vCPUs (AMD EPYC).", "a search of outer waters by a learned potential (OrbMol-v2, with a cheap continuum), 11 runs (44 to 60 atoms): 517 to 1,606 s each on 32 vCPUs (AMD EPYC, Intel Xeon).", "relaxation with outer waters by B3LYP-D4 in C-PCM water, in PySCF, 11 runs (44 to 60 atoms): 475 to 1,539 s each on 16 vCPUs (AMD EPYC).", "vibrations with outer waters by B3LYP-D4 in C-PCM water, in PySCF, 12 runs (44 to 60 atoms): 1,538 to 2,640 s each on 32 vCPUs (AMD EPYC, Intel Xeon).", "def2-TZVPD single points in PySCF, in three functionals in SMD water, 9 runs (44 to 55 atoms): 438 to 1,275 s each on 16 vCPUs (AMD EPYC, Intel Xeon).", "def2-TZVPD single points in PySCF, in three functionals in SMD water, 2 runs (60 atoms): 906 to 1,006 s each on 32 vCPUs (AMD EPYC)."]}